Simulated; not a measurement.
{"formula": "CaO", "space_group": "Fm-3m", "property": "the electronic and static permittivities, Born charges and optical vibrations at Γ", "method": {"name": "the dielectric response, starting from the crystal as relaxed in revPBE+D3", "program": "our DFT code", "run_in": "revPBE+D3", "as_run": ["Our DFT code calculated the response to a field and the vibrations at Γ by perturbation theory in revPBE+D3, for the relaxed crystal."], "by_quantity": ["birefringence: revPBE+D3, of the electrons alone, at long wavelengths; in size", "refractive index: revPBE+D3, of the electrons alone, at long wavelengths"], "in_general": "Perturbation theory gives the electronic permittivity and, except in most magnets, the Born charges. Where it can't take the ground state's functional, another stands in. Harmonic vibrations give the ions' part. Against measurements, r²SCAN's electronic permittivity was typically 5% off (HSE06's 2%), at worst 31% high or 66% low, and the top frequency 3%. Across 120 crystals, r²SCAN's static permittivity was typically 4% off below 20, and 21% above. Our DFT code gives the electrons' response and force constants. A repeat uses VASP. Our own scripts take slopes where runs give only forces or Berry phases, impose symmetry and sum rules, find the modes, and apply Gonze and Lee's formulas."}, "notes": ["Our DFT code calculated the response to a field and the vibrations at Γ by perturbation theory in revPBE+D3, for the relaxed crystal."], "structure": {"cell": {"a": 4.782}, "sites": [["Ca", "4a", 0, 0, 0], ["O", "4b", 0.5, 0.5, 0.5]], "relaxed_in": "revPBE+D3", "starting_structure": "a measured one from the Crystallography Open Database"}, "values": {"electronic_permittivity": 3.77, "static_permittivity": 15.1, "refractive_index": 1.942, "birefringence": 0, "lowest_optical_vibration_at_Γ_in_cm⁻¹": 280, "highest_vibration_at_Γ_without_the_longitudinal_shift_in_cm⁻¹": 280, "highest_vibration_at_Γ_with_the_longitudinal_shift_in_cm⁻¹": 558}, "notes_on_the_results": {"notes": ["Electronic permittivity ε∞, with the ions held: 3.77. Well below the gap and above the vibrations, the mean gives a refractive index of 1.942.", "Born charges in e, as means over directions: Ca +2.37, O −2.37.", "Static permittivity, with the ions free and the cell held: 15.1. The ions' part comes from the vibration at 280 cm⁻¹, whose kinetic energy is 71% O and 29% Ca.", "Optical vibrations at Γ, without the longitudinal shift, in cm⁻¹: 280* (×3). Those marked * are infrared-active. With the field that a long polar wave brings, the highest frequency in any direction is 558 cm⁻¹."]}, "run_times": {"this_calculation": ["Our DFT code, revPBE+D3 DFPT Γ-point phonons, permittivity and Born charges with their ground state (2 atoms, 7×7×7 k-mesh, 8×8×8 k-mesh for the field's response in a reduced basis): 18 s on 4 vCPUs (Intel Xeon)."]}}